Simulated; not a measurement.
{"formula": "Dy3NiAlS7", "space_group": "P6_3", "property": "band gap", "method": {"name": "HSE06, without phonons or spin–orbit coupling", "program": "our DFT code", "known_error": "In our tests on 44 magnetic insulators of 3d metals, HSE06 missed the measured gap, mostly an edge of absorption, by 0.7 eV on average, and was usually too wide."}, "notes": ["HSE06's band edges were sought on its k-mesh, at points where the ground state's bands lie at or near their edges, and where its own levels pointed to a narrower gap. So a place that symmetry doesn't fix is usually taken from those bands, and is only rough.", "Real 4f levels can lie within the gap, and absorb light below it.", "HSE06 can open a false gap in a magnetic chalcogenide, pnictide or intermetallic compound of V, Cr, Fe, Co or Ni that is really a metal, or make a real gap far too wide: in one of our tests three times the measured one.", "Excitations within a partly filled d shell can absorb light far below this gap.", "Coordinates of k are in the reciprocal axes of the conventional cell.", "The remaining notes are on the crystal's structure and ground state.", "Dy is calculated as trivalent, with its 4f electrons held in the core, so their moment and levels are left out. Its PAW file is pslibrary's, regenerated with an added f projector that was set by agreement with VASP.", "r²SCAN can choose the wrong magnetic order, or give one to a crystal that really has none."], "values": {"band_gap_eV": 2.89, "gap_type": "indirect", "valence_top_at": "near k = (0, 0, 0.25)", "conduction_bottom_at": "L", "least_direct_gap_eV": 2.99, "least_direct_gap_at": "near k = (0.2, 0.07, 0.29)"}, "structure": {"cell": {"a": 9.545, "c": 6.142}, "sites": [["Dy", "6c", 0.156, 0.3768, 0], ["Ni", "2a", 0, 0, 0.3336], ["Al", "2b", "1/3", "2/3", 0.4254], ["S", "2b", "1/3", "2/3", 0.788], ["S", "6c", 0.0897, 0.5679, 0.2713], ["S", "6c", 0.101, 0.2322, 0.594]], "relaxed_in": "r²SCAN", "starting_structure": "a calculated one from the Materials Project"}, "ground_state": {"method": "r²SCAN", "program": "our DFT code", "energy_above_hull_meV_per_atom": 1, "band_gap_eV": 1.6, "magnetic_order_without_4f_moments": "antiferromagnetic"}, "run_times": {"this_property": ["Our DFT code, HSE06 single point with band energies (24 atoms, 36 k-points, bands at 4 k-points, spin-polarised): 17 min on 16 vCPUs (AMD EPYC)."]}}